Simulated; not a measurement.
{"what": "Modifying a surface, as before an etch: added N, on bare Ru(0001)", "coverage": "1 N atom in the cell, which is 1.3 per nm², or 1/12 for each (1×1) cell of the unreconstructed face", "series": "The coverage changes, through 1, 3, 4, 6, 9 and 12 in the cell.", "method": "Plane-wave PAW DFT in our DFT code, with a smooth cutoff centred on 570 eV, a shifted 4×4 mesh, a dipole correction, and Gaussian smearing of 0.2 eV, extrapolated to zero. Slabs and gases were relaxed in r²SCAN+rVV10. RPBE and rev-vdW-DF2 are single points on the r²SCAN+rVV10 structures and lattice, and of those only rev-vdW-DF2 has dispersion. The cell keeps the untreated lattice, so a modified layer can be strained. Energies have no zero-point, thermal or spin–orbit terms, and none is a barrier. Each slab's energy had a search for lower electronic states, spin-polarised ones included. Each gas is the lowest of a few shapes, in each functional's own lowest spin, which needn't be the measured ground state.", "starting_surface": "Ru₆₀, over 75.6 Å². The slab was cut from the bulk crystal, with 5 atomic layers. The lowest 2 are held at the bulk's places.", "search": "Basin hopping with short anneals, on the learned potentials PET-MAD-XS and PET-MAD-S (1.6), which have no spin, tried 6,700 structures, with the added atoms on the surface, in its bonds and beneath it. The lowest structures with other added elements were also tried here, first on a learned potential. The surface's own atoms could move, but none was added or lost. A structure didn't count if a molecule had come off, if two like added atoms had bonded, if one lay among the held atoms, or if it stood over 6 Å above the starting top. DFT calculated 2 of them and relaxed 1, with PET-MAD-S choosing the optimiser's steps. DFT ranked them without spin, apart from the few that had a search for lower states. The lowest in this cell needn't be the real surface's form, nor one that it can reach.", "known_errors": "This kind's check against measurements passed for structures, and missed for energies and levels. In r²SCAN+rVV10, 25 bond lengths of adatoms on metals, Si and Ge were off by a mean 1.3% (0.03 Å), and the commonest site was right in all 30 layers, though for I on Ni(100) the lowest structure was a rebuilt one, and not the measured overlayer. It overbound H, O, Cl and I on metals by a mean 12% of the bond to the free atom (0.41 eV in 14 cases, against a mark of 8%), and by 28% in the four with a halogen. On those 14, rev-vdW-DF2 erred by 12% and RPBE by 5%. They take the lowest calculated coverage, which can be below the measured one. In r²SCAN+rVV10, eight changes of a work function, ionisation energy or electron affinity were off by a mean 38% (0.51 eV, against a mark of 25%), and 11 of 12 measured signs were right. The largest error was 87% (2.6 eV), for O on diamond, where the search found a rebuilt layer that the real surface needn't have. Against nine measured enthalpies of reactions among main-group gases, the bare electronic energies were off by a mean 2% (0.16 eV) in r²SCAN+rVV10, 8% in RPBE, 5% in rev-vdW-DF2 and 2% in HSE06. Against four of tungsten's fluorides, which also lack spin–orbit coupling, r²SCAN+rVV10 overbound by a mean 7% (0.9 eV). Removal energies haven't been checked against measurements, and aren't etch rates. They can jump by several eV between coverages, with how well the hole heals. Of about 1,600 whose remaining atoms another calculation also reached, a fifth were over 10% lower with the rest in its lowest known form. RPBE's removal energies can be far below the others'. In one test each on Si, TiN and HfO₂, relaxing the slabs in RPBE at its own volume raised them by 1, 5 and 19% (up to 0.65 eV), which closed under a fifth of that difference. A second search, twice as hard and from another seed, ended over 0.05 eV a cell above or below the first in 3 of 78 plain overlayers, and in 33 of 76 rebuilt layers. Those 33 differed by a median 3% of the mean reaction energy (0.04 eV), and four by over 10%. On the same structures and one k-point, VASP differed from our DFT code by a mean 0.7% in both 173 reaction energies (0.01 eV) and 100 removal energies (0.03 eV). We relaxed two coverages of N on this face again in r²SCAN+rVV10, on a slab with two more free layers. That raised their mean energies from N₂ by 7 and 18% (0.10 and 0.03 eV), and moved their changes of the work function by under 10%.", "lowest_structure_in_r²SCAN+rVV10": "The added atoms lie on the surface, and break none of its back bonds.", "reaction_energies_eV (negative is downhill)": [{"reaction": "1/2 N₂(g) → N(surface)", "mean_from_the_starting_surface": {"r²SCAN+rVV10": -1.43, "RPBE": -0.79, "rev-vdW-DF2": -1.26}, "methods_on_its_sign": "they agree"}, {"reaction": "N(g) → N(surface)", "mean_from_the_starting_surface": {"r²SCAN+rVV10": -6.22, "RPBE": -5.84, "rev-vdW-DF2": -6.42}, "methods_on_its_sign": "they agree"}, {"reaction": "NH₃(g) → N(surface) + 3/2 H₂(g)", "mean_from_the_starting_surface": {"r²SCAN+rVV10": -0.43, "RPBE": 0.02, "rev-vdW-DF2": -0.42}, "methods_on_its_sign": "too near zero to tell"}], "taking_off_an_atom": {"about": "The energy to take one atom of the surface into the gas, alone or with ligands from within 5 Å. PET-MAD-S ranked up to 12 unlike atoms that have enough within that reach, mostly with only their own and the nearest others, and DFT relaxed what the easiest of those left behind. That had no further search, so each value is an upper bound on its reaction's energy in this cell. A lone atom was taken from a modified site. Bonds and moves are net changes, since a like atom can drop into the hole. Only these products were tried.", "from_this_surface": [{"leaves_as": "Ru(g)", "its_unpaired_electrons_in_r²SCAN+rVV10": 4, "energy_eV": {"r²SCAN+rVV10": 8.85, "RPBE": 7.78, "rev-vdW-DF2": 9.2}, "methods_on_the_sign": "they agree", "bonds_cut": {"Ru–Ru": 9, "Ru–N": 1}, "atoms_tried": 1, "largest_move_of_the_rest_Å": 0.39}], "from_the_starting_surface": [{"leaves_as": "Ru(g)", "its_unpaired_electrons_in_r²SCAN+rVV10": 4, "energy_eV": {"r²SCAN+rVV10": 8.33, "RPBE": 7.4, "rev-vdW-DF2": 8.71}, "methods_on_the_sign": "they agree", "bonds_cut": {"Ru–Ru": 9}, "atoms_tried": 1, "largest_move_of_the_rest_Å": 0.05}]}, "the_modified_layer": {"about": "All in r²SCAN+rVV10, as means over each group. For the surface's own atoms, two numbers are the values before and after the modification. Bonds are judged by distance. A back bond joins two of the starting surface's atoms, other than H and terminal groups, and counts as broken once it's 25% longer or another atom has gone into it. ICOHP (more negative for a stronger covalent bond, and not a bond energy) and the bond order ICOBI come from our DFT code's own, still provisional projection, and compare only between bonds of the same elements. Bader's charges are left out where their basins are in doubt. Löwdin's depend on the projection, and show only trends.", "added_atoms": [{"atoms": "1 N, bonded to 3 Ru, in an hcp hollow", "height_over_those_Å": 0.97, "Bader_charge_e": -0.92, "Löwdin_charge_e": -0.61, "N–Ru": {"length_Å": 1.912, "ICOHP_eV": -5.2, "ICOBI": 0.77}}], "lowest_and_highest_added_atom_over_the_starting_top_Å": [1.04, 1.04], "mean_distance_to_the_nearest_like_added_atom_Å": {"N": 9.34}, "the_surface's_atoms": [{"atoms": "3 Ru, bonded to 1 N of the added atoms", "rise_Å": 0.06, "Bader_charge_e": [-0.06, 0.25], "change_of_Löwdin_charge_e": 0.19, "back_bonds_an_atom": {"before": 9.0, "kept": 9.0}, "kept_back_bonds": {"to": "Ru", "length_Å": [2.656, 2.705], "ICOHP_eV": [-1.57, -1.34], "ICOBI": [0.358, 0.3]}}], "broken_back_bonds_in_the_cell": 0}, "levels_eV": {"work_function_before_and_after": {"r²SCAN+rVV10": [5.08, 5.19], "RPBE": [4.8, 4.91], "rev-vdW-DF2": [5.23, 5.34]}, "its_change": {"r²SCAN+rVV10": 0.11, "RPBE": 0.11, "rev-vdW-DF2": 0.11}}, "other_structures": {"others_that_r²SCAN+rVV10_relaxed_to_within_0.01_to_0.2_eV_a_cell": 0}, "structure": {"about": "Relaxed in r²SCAN+rVV10, in Cartesian Å, and without its 36 deepest atoms.", "cell": [[9.343, 0.0, 0.0], [-4.671, 8.091, 0.0], [0.0, 0.0, 28.0]], "added": ["N 1.56 5.40 11.48"], "others": ["Ru 0.74 3.97 10.51", "Ru 3.20 5.39 10.51", "Ru 0.73 6.82 10.51", "Ru 5.45 1.34 10.45", "Ru 5.44 6.73 10.45", "Ru -1.54 8.09 10.45", "Ru 5.44 4.06 10.45", "Ru 0.77 1.36 10.45", "Ru -1.54 2.70 10.45", "Ru -1.64 5.39 10.44", "Ru 3.15 2.63 10.44", "Ru 7.82 0.07 10.44", "Ru -0.77 4.05 8.41", "Ru 1.56 2.70 8.41", "Ru 3.89 6.74 8.41", "Ru 1.56 8.09 8.41", "Ru -0.77 6.74 8.41", "Ru 3.89 4.05 8.41", "Ru 1.56 0.00 8.39", "Ru 6.23 2.70 8.39", "Ru 3.90 1.34 8.39", "Ru 6.22 5.39 8.39", "Ru -0.78 1.35 8.39", "Ru 1.56 5.39 8.34"]}, "second_search": {"method": "A random sample of series was searched again, twice as hard and from another seed, with the same DFT. The rest of this record is the first search's.", "lowest_structure_in_r²SCAN+rVV10": "The added atoms lie on the surface, and break none of its back bonds.", "mean_energy_of 1/2 N₂(g) → N(surface), eV": {"r²SCAN+rVV10": -1.43, "RPBE": -0.79, "rev-vdW-DF2": -1.26}, "change_of_the_work_function_eV": {"r²SCAN+rVV10": 0.11, "RPBE": 0.11, "rev-vdW-DF2": 0.11}}, "run_times": ["r²SCAN+rVV10 relaxation of the starting surface in our DFT code, with other functionals' single points (60 atoms): 1,466 s on 16 vCPUs (AMD EPYC).", "r²SCAN+rVV10 relaxations of a gas in our DFT code, with other functionals' single points, 5 runs (1 to 4 atoms): 29 to 407 s each on 8 vCPUs (AMD EPYC, Intel Xeon).", "relaxations with the treatment undone, on the learned potential PET-MAD-S (1.6): 31 s on 32 vCPUs (Intel Xeon).", "r²SCAN+rVV10 relaxations of the surfaces that products leave behind, in our DFT code, with other functionals' single points, 2 runs (59 to 60 atoms): 719 to 1,190 s each on 32 vCPUs (AMD EPYC).", "basin hopping on the learned potentials PET-MAD-XS and PET-MAD-S (1.6), 4 runs (61 atoms): 571 to 1,464 s each on 16 vCPUs (AMD EPYC, Intel Xeon).", "r²SCAN+rVV10 relaxations of a coverage's candidates in our DFT code, with other functionals' single points, 2 runs (61 atoms): 1,023 to 1,128 s each on 32 vCPUs (AMD EPYC).", "relaxations with a learned potential, and not DFT (61 atoms): 1 s on one shared H100."]}